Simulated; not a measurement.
{"formula": "KMg2AlF8", "space_group": "C2/m", "property": "band gap", "method": {"name": "HSE06, without phonons or spin–orbit coupling, but for the values that name the coupling", "program": "dft"}, "values": {"band_gap_eV": 8.84, "gap_type": "direct", "valence_top_at": "Γ", "conduction_bottom_at": "Γ", "least_direct_gap_eV": 8.84, "band_gap_with_spin_orbit_eV": 8.84}, "structure": {"cell": {"a": 7.73, "b": 6.082, "c": 6.983, "beta": 104.6}, "sites": [["K", "2a", 0, 0, 0], ["Mg", "4i", 0.449, 0, 0.7694], ["Al", "2c", 0, 0, 0.5], ["F", "4i", 0.2375, 0, 0.5531], ["F", "4i", 0.3412, 0, -0.0062], ["F", "8j", 0.0109, 0.2138, 0.687]], "relaxed_in": "r²SCAN", "starting_structure": "a calculated one from the Alexandria database"}, "ground_state": {"method": "r²SCAN", "program": "dft", "energy_above_hull_meV_per_atom": 100, "band_gap_eV": 7.44, "magnetic_order": "none"}, "notes_on_the_results": {"notes": ["Spin–orbit coupling doesn't change the gap in r²SCAN on this structure, and so is taken not to change HSE06's."], "on_the_method": {"known_error": "In our tests on 19 halides to which it gave over 6 eV, HSE06 was 2 eV narrower than the measured gap on average."}}, "run_times": {"this_property": ["HSE06 single point with band energies (12 atoms, 36 k-points, bands at 3 k-points): 11 s on 16 vCPUs (Intel Xeon).", "r²SCAN+SOC single point with band energies (12 atoms, 75 k-points, with a search for the band edges over many further k-points): 11 s on 16 vCPUs (Intel Xeon).", "Together these used 5.9 vCPU-minutes.", "Of these, the runs added for a study of the band edges with spin–orbit coupling (methods run: r²SCAN+SOC) used 2.9 vCPU-minutes.", "A calculation may also rest on runs that weren't added for it."]}}